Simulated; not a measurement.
{"formula": "NdMoO4Br", "space_group": "P-1", "property": "refractive index and optical absorption", "method": {"name": "r²SCAN by independent particles, moved to HSE06's gap, without excitons, local fields, phonons or spin–orbit coupling", "program": "our DFT code"}, "notes": ["The 4f electrons of Nd are held in the core, so every transition from or to them is missing, and the real crystal can absorb light below these onsets.", "The onsets share the error of HSE06's gap. In our tests on 25 oxides of early transition metals to which it gave 2 to 4 eV, HSE06 missed the measured gap, mostly an edge of absorption, by 0.4 eV on average, and was usually too wide.", "Coordinates of k are in the reciprocal axes of the conventional cell.", "The remaining notes are on the crystal's structure and ground state.", "Nd is calculated as trivalent, with its 4f electrons held in the core, so their moment and levels are left out. Its PAW file is pslibrary's, regenerated with an added f projector that was set by agreement with VASP.", "The gap in r²SCAN is usually too narrow, but the 4f levels that are left out, above all Pr's and Tb's, can really lie inside a wide gap, and make the real one narrower still."], "structure": {"cell": {"a": 6.975, "b": 7.435, "c": 11.295, "alpha": 106.49, "beta": 106.85, "gamma": 92.25}, "sites": [["Nd", "2i", 0.1032, 0.3577, 0.2319], ["Nd", "2i", 0.1428, 0.1256, 0.731], ["Mo", "2i", 0.2343, 0.8191, 0.1341], ["Mo", "2i", 0.2745, 0.5895, 0.6314], ["O", "2i", 0.109, 0.021, 0.1794], ["O", "2i", 0.1246, 0.6628, 0.1994], ["O", "2i", 0.1635, 0.7932, 0.6972], ["O", "2i", 0.1761, 0.7326, 0.9652], ["O", "2i", 0.1815, 0.509, 0.4612], ["O", "2i", 0.19, 0.4295, 0.7025], ["O", "2i", 0.4629, 0.3683, 0.3218], ["O", "2i", 0.4957, 0.8685, 0.2066], ["Br", "2i", 0.2449, 0.0338, 0.4827], ["Br", "2i", 0.3056, 0.288, 0.0196]], "relaxed_in": "r²SCAN", "starting_structure": "a calculated one from the Materials Project"}, "values": {"refractive_index_at_long_wavelengths": 1.99, "electronic_permittivity": 3.96, "refractive_index_at_589_nm": 2.04, "refractive_index_at_589_nm_by_polarisation": {"at 3° from b": 1.94, "nearly perpendicular to the bc plane": 2.07, "at 18° from c": 2.12}, "birefringence_at_long_wavelengths": 0.158, "birefringence_at_589_nm": 0.176, "abbe_number": 25, "onset_of_direct_absorption_at_1_per_μm_eV": 4.01, "onset_above_band_gap_eV": 0.95, "onset_of_direct_absorption_at_10_per_μm_eV": 4.59, "direct_absorption_at_589_nm_per_μm": 0, "efficiency_of_an_ideal_solar_cell_0.5_μm_thick_by_direct_absorption_percent": 0.5}, "ground_state": {"method": "r²SCAN", "program": "our DFT code", "energy_above_hull_meV_per_atom": 0, "magnetic_order_without_4f_moments": "none"}, "notes_on_the_results": {"notes": ["Every transition is moved up by 0.75 eV, which makes the least direct gap 3.41 eV, as in HSE06. The band gap in HSE06 is 3.06 eV, and without phonons nothing is absorbed between the two.", "The transition across r²SCAN's least direct gap, at a point near k = (0.11, 0.04, −0.3), is forbidden or nearly so: its Kane energy 2|p|²/m is under 0.01 eV. The first transition at that point whose mean Kane energy is 1 eV or more lies 2.38 eV higher.", "Direct absorption that is under 1 per μm, but can still matter in a thick piece, begins at the least direct gap of 3.41 eV.", "Some polarisation reaches 1 per μm at 3.70 eV, and at 4.06 eV all of them do, a spread of 0.36 eV. The first polarisation lies at 29° from a and the last at 48° from c, 73° apart.", "Up to 10 eV, the mean ε₂, smoothed, has peaks of 1.2 at 4.7 eV, 5.2 at 6.0 eV, 5.6 at 7.9 eV and 5.7 at 8.8 eV.", "Sunlight (AM1.5G) offers 1.5 mA/cm² above the band gap of 3.06 eV, of which a film 500 nm thick on a mirror, with no reflection at its front, absorbs 0.2 by direct transitions. With only the radiative loss of a perfect absorber with that gap, a film's efficiency would be 0.5%. With so indirect a gap a real film also absorbs with a phonon's help, as silicon does, and could be far more efficient."], "on_the_method": {"known_error": "We have no test with 4f electrons held in the core, and in our tests on 54 other crystals with direct gaps over 1.2 eV, it missed the refractive index measured below the gap by 3% on average."}}, "run_times": {"this_property": ["Our DFT code, HSE06 single point with band energies (28 atoms, 24 k-points, bands at 6 k-points): 6.0 min on 32 vCPUs (AMD EPYC).", "Our DFT code, r²SCAN single point with independent-particle optics, 2 runs (28 atoms, 48 k-points): 38 s (1 k-point for the optics, 90 empty bands) and 15 min (144 empty bands) on 16 vCPUs (AMD EPYC).", "Together these used 7.3 vCPU-hours."]}}